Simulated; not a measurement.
{"formula": "Ca2ZnRuO6", "space_group": "C2/m", "property": "electric field gradients and quadrupole couplings", "method": {"name": "r²SCAN", "program": "dft", "known_error": "In our tests on 74 crystals, none a known magnet or with a U, 83 quadrupole couplings lay typically 10% from the measured ones, but small ones can be far off, and in four salts with nearly degenerate d orbitals Fe's Mössbauer splittings were mostly 1.6 to 3 times too large."}, "notes": ["The gradients are for atoms at rest. Vzz is the tensor's principal value of largest size. A coupling is the size of eQVzz/h, for the isotope's tabulated quadrupole moment Q (Stone, IAEA, INDC(NDS)-0833, 2021). A site's number counts its element's sites in the structure's order.", "The gradients are those of the magnetic state, whose order, uneven filling of the orbitals or slight distortion can give a site a gradient or an asymmetry that the structure's symmetry forbids. Where it makes a site's atoms differ, the largest is given. An NQR line leaves out the hyperfine field of that order, which would split it.", "The remaining notes are on the crystal's structure and ground state.", "Without a U, r²SCAN can turn an insulating oxide or halide with moments into a metal.", "r²SCAN can give a metal moments that are too large, or that the real one lacks, and can choose the wrong order."], "caution": "Some of these results are doubtful; see the notes after them.", "structure": {"cell": {"a": 9.393, "b": 5.443, "c": 5.49, "beta": 125.05}, "sites": [["Ca", "4i", 0.2494, 0, 0.7319], ["Zn", "2a", 0, 0, 0], ["Ru", "2d", 0, 0.5, 0.5], ["O", "4i", 0.263, 0, 0.1643], ["O", "8j", 0.0555, 0.2551, 0.3159]], "relaxed_in": "r²SCAN", "starting_structure": "a calculated one from the Alexandria database"}, "values": {"sites": {"Ca": {"Vzz_1e21_V_per_m2": -2.62, "asymmetry": 0.46, "isotope": "43Ca", "quadrupole_coupling_size_MHz": 2.59, "highest_NQR_line_MHz": 0.542}, "Zn": {"Vzz_1e21_V_per_m2": -0.94, "asymmetry": 0.62, "Vzz_axis": "at 43° to its shortest bond (to O)", "isotope": "67Zn", "quadrupole_coupling_size_MHz": 2.76, "highest_NQR_line_MHz": 0.778}, "Ru": {"Vzz_1e21_V_per_m2": -3.03, "asymmetry": 0.29, "isotope": "101Ru", "quadrupole_coupling_size_MHz": 33.7, "highest_NQR_line_MHz": 9.96}, "O1": {"Vzz_1e21_V_per_m2": 5.64, "asymmetry": 0.52, "isotope": "17O", "quadrupole_coupling_size_MHz": 3.49, "highest_NQR_line_MHz": 1.0}, "O2": {"Vzz_1e21_V_per_m2": 6.47, "asymmetry": 0.3, "isotope": "17O", "quadrupole_coupling_size_MHz": 4.01, "highest_NQR_line_MHz": 1.18}}}, "ground_state": {"method": "r²SCAN", "program": "dft", "energy_above_hull_meV_per_atom": 45, "magnetic_order": "ferromagnetic"}, "notes_on_the_results": {"notes": ["At Ca, Ru, O1 and O2, a coarser mesh of k-points may change the gradient by up to a quarter, or by 0.04 × 10²¹ V/m² where it is small.", "The remaining notes are on the crystal's structure and ground state.", "The ground state leaves out spin–orbit coupling, which is strong on Ru, and can change or remove the moments, and with them the order and any gap."]}, "run_times": {"this_property": ["r²SCAN single point with electric field gradients, 2 runs (10 atoms, spin-polarised): 59 s (12×12×12 k-mesh) and 96 s (15×15×15 k-mesh) on 16 vCPUs (AMD EPYC)."]}}